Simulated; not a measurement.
{"formula": "CaMg14Zr", "space_group": "P-6m2", "property": "orbital make-up of the electronic states", "method": {"name": "r²SCAN, with Löwdin's projections of the states", "program": "our DFT code", "known_error": "In our tests on 61 crystals, our DFT code and VASP agreed within 0.05 eV on a centre and 1 point on a share nine times in ten, but another choice of orbitals often changes a share by 10 to 60% of itself, and typically moves a centre by 0.1 eV, or by 0.3 for an early metal's d and 0.7 for a metal's p."}, "notes": ["Our DFT code projects the states on free atoms' orbitals, made orthogonal by Löwdin's method, and our own script averages over energy, so counts and shares are approximate.", "A shell's centre is the mean energy of the middle 80% of its filled states, over all its element's atoms, and its marks are the means around their 10% and 90% points. Its count includes its share of the bonds, so a formally empty shell has one too.", "Energies are from the Fermi level, and states are counted down to −17 eV. A shell may have gaps between its marks, so its centre is a mean and needn't be a level. Weight in a distant band can pull a mark far out, and the centre too.", "Densities of states are of both spins, and are converged to about 5%, except beside narrow peaks and in dips. Those at the Fermi level are averaged over about 0.1 eV, so beside a steep edge they take in its tail.", "The empty d shell of Ca is projected on for the shares, and not for the counts.", "The d shell of Ca is wide enough to take in part of the neighbours' states, so its weight at the Fermi level can be too high."], "caution": "Some of these results are doubtful; see the notes after them.", "structure": {"cell": {"a": 6.515, "c": 10.268}, "sites": [["Ca", "1a", 0, 0, 0], ["Mg", "2h", "1/3", "2/3", 0.2476], ["Mg", "3j", 0.5041, 0.4959, 0], ["Mg", "3k", 0.5014, 0.4986, 0.5], ["Mg", "6n", 0.8331, 0.1669, 0.2583], ["Zr", "1b", 0, 0, 0.5]], "relaxed_in": "r²SCAN", "starting_structure": "a calculated one from the Alexandria database"}, "values": {"filled_shells": {"Zr 4d": {"electrons_per_atom": 4.0, "centre_eV": -1.08, "lower_mark_eV": -2.8, "upper_mark_eV": -0.2}}, "states_at_the_fermi_level_per_eV_per_atom": 0.53, "mean_states_per_eV_per_atom_in_ranges_from_the_fermi_level": {"−1.5 to 0 eV": 0.52, "−0.3 to 0 eV": 0.52, "0 to 0.3 eV": 0.55, "0 to 1.5 eV": 0.54}, "shares_at_the_fermi_level_percent": {"Zr 4d": 27, "Ca 3d": 9, "the rest": 64}, "states_at_the_fermi_level_per_eV_per_atom_of_its_element": {"Ca 3d": 0.79, "Zr 4d": 2.26}}, "ground_state": {"method": "r²SCAN", "program": "our DFT code", "energy_above_hull_meV_per_atom": 65, "magnetic_order": "none"}, "notes_on_the_results": {"notes": ["Within 1.5 eV of the Fermi level the density of states, per eV and atom and averaged over about 0.1 eV, is highest (0.62) at +1.10 eV. Within 1.5 eV of the Fermi level it is lowest (0.41) at −0.40 eV.", "The rest of the states lies in shells that aren't named, such as most elements' outer s, or in no orbital, as between the atoms. At the Fermi level it is so large that the named shells are a poor description. Most metals' empty p shells aren't projected on, so their neighbours' counts and shares take in part of that weight.", "The remaining notes are on the crystal's structure and ground state.", "Learned potentials relaxed some other structures of this formula and put them higher, and DFT didn't calculate them, so one may still be lower."]}, "run_times": {"this_property": ["Our DFT code, r²SCAN single point with density of states, 2 runs (16 atoms, 196 k-points, 1,008-point k-mesh for the density of states): 39 to 65 s each on 16 vCPUs (Intel Xeon).", "Of these, the runs added for the analysis of the shells (methods run: r²SCAN) used 10 vCPU-minutes.", "Of these, the runs added for the analysis of the Fermi level (methods run: r²SCAN) used 17 vCPU-minutes.", "A calculation may also rest on runs that weren't added for it."]}}